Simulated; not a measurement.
{"formula": "La2AgIn2", "space_group": "C2/m", "property": "Bader charges", "method": {"name": "r²SCAN, with Bader's analysis of the density", "program": "our DFT code", "known_error": "In our tests on over 100 crystals, our DFT code's and VASP's mean charges of an element differed by 0.01 e in the median, and by about 0.3 e at most, in perchlorates, where our DFT code's match a calculation with all the electrons."}, "notes": ["Sites are numbered by element in the order of the structure's list, and are given only where an element's atoms differ by 0.05 e or more.", "A Bader charge is not an oxidation state: in a salt it's usually smaller, and in an alloy it also counts how the atoms share the space.", "Our own script averages the atoms' charges, and gives any maximum of the density on a bond between two like atoms of a non-metal or metalloid to those atoms.", "Electrons between the atoms, as in an electride, count as an atom's unless the density has a maximum there."], "structure": {"cell": {"a": 11.443, "b": 4.883, "c": 11.726, "beta": 117.27}, "sites": [["La", "4i", 0.0224, 0, 0.3346], ["La", "4i", 0.181, 0, 0.1077], ["Ag", "4i", 0.2743, 0, 0.6551], ["In", "4i", 0.3578, 0, 0.4351], ["In", "4i", 0.4757, 0, 0.1155]], "relaxed_in": "r²SCAN", "starting_structure": "a calculated one from the Alexandria database"}, "values": {"mean_charges_e": {"La": 1.37, "Ag": -0.88, "In": -0.93}, "charges_of_unlike_sites_e": {"La1": 1.41, "La2": 1.33, "In1": -0.56, "In2": -1.3}, "mean_basin_volumes_Å3": {"La": 26.5, "Ag": 26.9, "In": 32.8}}, "ground_state": {"method": "r²SCAN", "program": "our DFT code", "energy_above_hull_meV_per_atom": 35, "magnetic_order": "none"}, "repeats": [{"of": "Bader's analysis", "report": ["The program critic2 divided VASP's r²SCAN density of our DFT code's structure among the atoms by Bader's method.", "Bader charges, in e, as each element's mean: La +1.36, Ag −0.88 and In −0.92.", "Where an element's atoms differ, their charges by site are: La1 +1.40, La2 +1.31, In1 −0.55 and In2 −1.28."]}], "run_times": {"this_property": ["Our DFT code, r²SCAN single point with Bader charges (10 atoms, 300 k-points): 19 s on 16 vCPUs (AMD EPYC)."]}}